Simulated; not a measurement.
{"formula": "TiW2", "space_group": "Fmmm", "property": "Bader charges", "method": {"name": "r²SCAN, with Bader's analysis of the density", "program": "our DFT code", "known_error": "In our tests on over 100 crystals, our DFT code's and VASP's mean charges of an element differed by 0.01 e in the median, and by about 0.3 e at most, in perchlorates, where our DFT code's match a calculation with all the electrons."}, "notes": ["A Bader charge is not an oxidation state: in a salt it's usually smaller, and in an alloy it also counts how the atoms share the space.", "Our own script averages the atoms' charges, and gives any maximum of the density on a bond between two like atoms of a non-metal or metalloid to those atoms.", "Electrons between the atoms, as in an electride, count as an atom's unless the density has a maximum there.", "The values leave out spin–orbit coupling."], "caution": "The crystal's structure or ground state is in some doubt; see the notes after the results.", "values": {"mean_charges_e": {"Ti": 1.02, "W": -0.51}, "mean_basin_volumes_Å3": {"Ti": 11.0, "W": 18.5}}, "structure": {"cell": {"a": 3.165, "b": 4.496, "c": 13.486}, "sites": [["Ti", "4a", 0, 0, 0], ["W", "8i", 0, 0, 0.332]], "relaxed_in": "r²SCAN", "starting_structure": "a calculated one, made by putting other elements into a structure from the Materials Project or the Crystallography Open Database and relaxing it with the learned potential PET-OMat"}, "ground_state": {"method": "r²SCAN", "program": "our DFT code", "energy_above_hull_meV_per_atom": 64, "magnetic_order": "antiferromagnetic", "kind_of_order_is_decided_in_this_method": false}, "notes_on_the_results": {"notes": ["The remaining notes are on the crystal's structure and ground state.", "Another structure of this formula, one built by analogy with a form of Ti₂W₃Mo, in space group P-3m1, lies 54 meV per atom below the crystal.", "The magnetic order is undecided, since the lowest states are too close to rank with confidence. Only some starts reach its moments, and DFT often gives such a metal moments that the real one lacks, so this one's may not be real.", "In its magnetic order, a distortion strains the crystal by up to 0.4%, which is averaged out in the structure that is given."]}, "run_times": {"this_property": ["Our DFT code, r²SCAN single point with Bader charges (6 atoms, 2,304 k-points, spin-polarised): 63 s on 16 vCPUs (AMD EPYC)."]}}